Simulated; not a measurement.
{"formula": "Y6C2TeS3", "space_group": "C2/m", "property": "electric field gradients and quadrupole couplings", "method": {"name": "r²SCAN", "program": "dft", "known_error": "In our tests on 74 crystals, 83 quadrupole couplings of various elements lay typically 10% from the measured ones, and within 25% four times in five, though small ones can be far off."}, "notes": ["The gradients are for atoms at rest. Vzz is the tensor's principal value of largest size. A coupling is the size of eQVzz/h, for the isotope's tabulated quadrupole moment Q (Stone, IAEA, INDC(NDS)-0833, 2021). A site's number counts its element's sites in the structure's order.", "Spin–orbit coupling is left out, which can move the gradients at and beside Te. In our tests it moved some heavy elements' by next to nothing, and Bi's in Bi₂Se₃ by over half."], "caution": "Some of these results are doubtful; see the notes after them.", "structure": {"cell": {"a": 17.004, "b": 3.838, "c": 7.989, "beta": 102.29}, "sites": [["Y", "4i", 0.1766, 0, 0.5666], ["Y", "4i", 0.1781, 0, 0.1331], ["Y", "4i", 0.477, 0, 0.714], ["C", "4i", 0.3288, 0, 0.6594], ["Te", "2a", 0, 0, 0], ["S", "2c", 0, 0, 0.5], ["S", "4i", 0.3386, 0, 0.1652]], "relaxed_in": "r²SCAN", "starting_structure": "a calculated one from the Alexandria database"}, "values": {"sites": {"Y1": {"Vzz_1e21_V_per_m2": 2.01, "asymmetry": 0.74}, "Y2": {"Vzz_1e21_V_per_m2": 1.53, "asymmetry": 0.36}, "Y3": {"Vzz_1e21_V_per_m2": -2.1, "asymmetry": 0.86}, "C": {"Vzz_1e21_V_per_m2": -0.45, "asymmetry": 0.57}, "Te": {"Vzz_1e21_V_per_m2": 6.32, "asymmetry": 0.16}, "S1": {"Vzz_1e21_V_per_m2": 1.78, "asymmetry": 0.13, "Vzz_axis": "towards a neighbouring Y", "isotope": "33S", "quadrupole_coupling_size_MHz": 2.99, "highest_NQR_line_MHz": 1.5}, "S2": {"Vzz_1e21_V_per_m2": 1.82, "asymmetry": 0.59, "Vzz_axis": "at 81° to its shortest bond (to Y)", "isotope": "33S", "quadrupole_coupling_size_MHz": 3.06, "highest_NQR_line_MHz": 1.61}}}, "ground_state": {"method": "r²SCAN", "program": "dft", "energy_above_hull_meV_per_atom": 79, "magnetic_order": "none"}, "notes_on_the_results": {"notes": ["By Löwdin's projections, S1's p orbital along the axis of Vzz holds 1.57 electrons, and the two across it 1.57 each on average; S2's p orbital along the axis of Vzz holds 1.60 electrons, and the two across it 1.62 each on average. These counts move charge from anions to cations, so they compare only between sites with like neighbours, and to about 0.03 electron. In our tests an imbalance of under 0.2 electron followed the gradient poorly.", "At Y1, Y2, Y3, C and Te, a coarser mesh of k-points may change the gradient by up to a quarter, or by 0.04 × 10²¹ V/m² where it is small.", "Where the asymmetry is near 1, Vzz's sign and axis say little."]}, "run_times": {"this_property": ["r²SCAN single point with electric field gradients, 2 runs (12 atoms): 10 s (405 k-points) and 20 s (864 k-points) on 16 vCPUs (AMD EPYC).", "r²SCAN single point (12 atoms, 405 k-points): 13 s on 16 vCPUs (AMD EPYC).", "Together these used 11 vCPU-minutes."]}}